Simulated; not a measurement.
{"formula": "Rb3Na(SeO3)2", "space_group": "P-3m1", "property": "relaxed structure and formation energy", "method": {"name": "r²SCAN", "program": "dft", "known_error": "On oxides and halides in our tests, it missed measured formation enthalpies by 0.07 eV per atom and volumes by 1% on average. Its competing phases and elements may have used any of our builds. Put on one zero, their energies agreed within 0.13 meV per atom in nine of ten, but about one magnetic run in fifty ended in another state."}, "notes": ["A learned potential took the relaxation's first steps, and DFT finished it. No distortion of lower symmetry was looked for, except any that an order of spins or orbitals brings, so the crystal may be unstable against one.", "The hull is built from a list of measured and predicted phases of these elements, in the same method. Most of those were relaxed by a learned potential and then loosely by DFT, which in a few left the potential's cell as it was.", "A label such as Rb1 counts that element's sites, in the structure's order.", "The formation energy is relative to bcc Rb, bcc Na, trigonal Se and O₂ molecules.", "Our list of phases has no other structure of this formula, so none was compared.", "The gap in r²SCAN is typically 20 to 30% too narrow, by our tests."], "values": {"formation_energy_eV_per_atom": -1.581, "energy_above_hull_meV_per_atom": 0, "cohesive_energy_eV_per_atom": 3.7, "band_gap_eV": 4.56, "gap_is_direct": false, "least_direct_gap_eV": 4.72, "density_g_per_cm3": 3.82, "volume_Å3_per_atom": 19.34, "magnetic_order": "none", "dimensions_of_bonding": 3, "is_polar": false, "nearest_neighbours_Å": {"Se–O": 1.7, "Na–O": 2.47, "Rb–O": 2.9}, "neighbours": {"Rb1": "6 O at 2.90 Å", "Rb2": "9 O at 3.06 Å, 5 Se (1 at 3.35, 3 at 3.66 and 1 at 3.97 Å) and 3 Na at 3.67 Å", "Na": "6 O at 2.47 Å [NaO₆ octahedron, angles 86 to 94°]", "Se": "3 O at 1.70 Å and 8 Rb at 3.35 to 3.97 Å", "O": "1 Se at 1.70 Å, 1 Na at 2.47 Å and 4 Rb (1 at 2.90 and 3 at 3.06 Å)"}, "shortest_distances_of_other_pairs_Å": {"Rb–Na": 3.66}, "lowest_mixture_of_other_formulas": [{"formula": "Rb2SeO3", "space_group": "C2/m", "share_of_atoms": 0.5, "formation_energy_eV_per_atom": -1.58, "structure_is_by_analogy": true}, {"formula": "RbNaSeO3", "space_group": "P-3m1", "share_of_atoms": 0.5, "formation_energy_eV_per_atom": -1.576, "structure_is_by_analogy": true}], "energy_above_that_mixture_meV_per_atom": -3}, "structure": {"cell": {"a": 6.049, "c": 7.323}, "sites": [["Rb", "1a", 0, 0, 0], ["Rb", "2d", "1/3", "2/3", 0.3466], ["Na", "1b", 0, 0, 0.5], ["Se", "2d", "1/3", "2/3", 0.8045], ["O", "6i", 0.1864, 0.8136, 0.7074]], "relaxed_in": "r²SCAN", "before_relaxation": {"source": "a calculated one from the Alexandria database", "space_group": "P-3m1", "cell": {"a": 6.18, "c": 7.449}, "sites": [["Rb", "1a", 0, 0, 0], ["Rb", "2d", "1/3", "2/3", 0.3467], ["Na", "1b", 0, 0, 0.5], ["Se", "2d", "1/3", "2/3", 0.805], ["O", "6i", 0.1866, 0.8134, 0.7092]]}}, "notes_on_the_results": {"notes": ["Through its 6 O, Na shares corners with 6 Se. Through its 3 O, Se shares corners with 3 Na. That count leaves out Rb.", "The relaxed crystal is itself among the listed phases, one from Alexandria.", "No moments survive from a start with parallel spins.", "The band gap is indirect, from A to K. The least direct gap lies at A."]}, "run_times": {"relaxation_and_ground_state": ["The learned potential PET-MAD, first guess at the structure, which DFT may not use (12 atoms): 14 s on 4 vCPUs (Intel Xeon).", "r²SCAN single point, 2 runs (12 atoms): 10 s (144 k-points) and 11 s (4×4×4 k-mesh, spin-polarised) on 4 vCPUs (AMD EPYC).", "r²SCAN relaxation (12 atoms, 4×4×4 k-mesh, 5 steps): 13 s on 4 vCPUs (AMD EPYC).", "r²SCAN single point with band energies, 2 runs (12 atoms, 4×4×4 k-mesh): 9 s (bands at 7 k-points) and 13 s (bands at 39 k-points) on 4 vCPUs (AMD EPYC).", "Together these used 4.7 vCPU-minutes."]}}